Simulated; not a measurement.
{"formula": "SnGeSe3", "space_group": "P-31m", "property": "Bader charges", "method": {"name": "r²SCAN+rVV10, with Bader's analysis of the density", "program": "our DFT code", "known_error": "In our tests on over 100 crystals, our DFT code's and VASP's mean charges of an element differed by 0.01 e in the median, and by about 0.3 e at most, in perchlorates, where our DFT code's match a calculation with all the electrons."}, "notes": ["A Bader charge is not an oxidation state: in a salt it's usually smaller, and in an alloy it also counts how the atoms share the space.", "Our own script averages the atoms' charges, and gives any maximum of the density on a bond between two like atoms of a non-metal or metalloid to those atoms.", "Electrons between the atoms, as in an electride, count as an atom's unless the density has a maximum there.", "The values leave out spin–orbit coupling."], "values": {"mean_charges_e": {"Sn": 1.04, "Ge": 0.75, "Se": -0.6}, "mean_basin_volumes_Å3": {"Sn": 20.9, "Ge": 16.4, "Se": 30.9}}, "structure": {"cell": {"a": 6.667, "c": 6.753}, "sites": [["Sn", "2c", "1/3", "2/3", 0], ["Ge", "2e", 0, 0, 0.1772], ["Se", "6k", 0.3392, 0, 0.2771]], "relaxed_in": "r²SCAN+rVV10", "starting_structure": "a calculated one from the Alexandria database"}, "ground_state": {"method": "r²SCAN+rVV10", "program": "our DFT code", "energy_above_hull_meV_per_atom": 28, "magnetic_order": "none"}, "notes_on_the_results": {"notes": ["The remaining notes are on the crystal's structure and ground state.", "Another structure of this formula, one built by analogy with a form of SnGeS₃, in space group P2_1/c, lies 21 meV per atom below the crystal."]}, "run_times": {"this_property": ["Our DFT code, r²SCAN+rVV10 single point with Bader charges (10 atoms, 8×8×8 k-mesh): 15 s on 16 vCPUs (AMD EPYC)."]}}